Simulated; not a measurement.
{"material": "amorphous SiO₂/largely crystalline HfO₂ with an oxide layer of 75% Po and 25% Dy", "family": "dipole layers between amorphous silica and largely crystalline hafnia", "design": {"dopant": "Dy", "codopant": "Po", "share": 75}, "added_cations_1e14_per_cm2": {"Dy": 1.81, "Po": 5.44}, "method": "Learned potentials made this structure. NEP89 quenched the two films, and PET-MAD relaxed them, and then, with every mass set to 25 u, melted the middle of the stack at 5000 K, held it at 3200 K for 4.5 ps, cooled it to 1400 K in 9 ps and then to 100 K, and relaxed it. r²SCAN in our DFT code at 500 eV (PAW, Γ point, dipole correction) then relaxed it for up to 12 steps, towards 0.12 eV/Å. Atoms tagged 0 stayed where the potentials put them, and those tagged 2 moved as one body. The undoped stacks' and crystalline oxides' values were calculated beforehand in our DFT code, with the same PAW files. A threshold shift is the vacuum step of a blank, which is the same stack with a layer of HfO₂, less this stack's. The learned potential is poor for open 4f shells, so it melted Y in place of Dy, and only the DFT relaxation tells the two apart. There Dy is trivalent, with its 4f electrons held in the core, so their levels are left out of the gap.", "check_against_measurements": "This method missed its check: for six elements, differences between mean shifts were 0.32 V off, where 0.25 was allowed and predicting no change gives 0.44. That supports a large change's direction, and not its size. The other quantities are unchecked. Measured with Dy alone, in other stacks: about −0.25 V from a 1 nm cap, of which an unknown share reached the interface (Van Elshocht et al., Journal of Vacuum Science and Technology B 27, 209, 2009). No measured shift was compared for Po.", "limits": "There is no silicon channel, gate metal or fixed charge, and the layer was put at the interface by hand. The potentials have no explicit long-range electrostatics. PET-MAD's energies favour large dipoles more than r²SCAN's do, so it probably exaggerates differences between layers. The slab's free faces can set its gap. The melt's height is fixed by an assumed volume for each oxide, which the added thickness mostly repeats.", "note": "This is one small glass. Its step scatters from glass to glass by 0.6 to 1.2 V, depending on the layer, so only the mean of many is a prediction. A state's shares are as our DFT code divides it among the atoms, and another division would give other shares.", "caution": "Some of these results are doubtful; see the notes after them.", "zero_of_the_shifts": "The blank only adds HfO₂ to HfO₂, which should shift nothing, yet its vacuum step lies 0.26 ± 0.05 V from that of the stack with no layer, for an unknown cause. So the zero of these shifts is unsure by about that much, and those from the blank were mostly more negative than the measured ones.", "threshold_shift_of_all_cells_V": {"mean": -0.756, "standard_error": 0.068, "cells": 127, "mean_from_the_stack_with_no_layer": -0.495}, "r2SCAN": {"vacuum_step_hafnia_less_silica_eV": -1.113, "slab_gap_eV": 3.255, "highest_filled_state_shares": {"O": 0.95, "Si": 0.0, "Hf": 0.04, "Dy": 0.0, "Po": 0.0}, "lowest_empty_state_shares": {"O": 0.48, "Si": 0.04, "Hf": 0.0, "Dy": 0.01, "Po": 0.47}, "threshold_shift_V": -0.032, "largest_force_left_eV_per_angstrom": 0.322, "dopants": {"Dy": {"effective_coordination_number": 6.52, "oxygen_bond_angstrom": 2.336, "share_of_its_oxygens_on_Si": 0.25, "share_of_its_oxygens_on_Hf": 0.83}, "Po": {"effective_coordination_number": 3.75, "oxygen_bond_angstrom": 2.082, "share_of_its_oxygens_on_Si": 0.64, "share_of_its_oxygens_on_Hf": 0.27}}, "Si_O_Si_bridges": 36, "oxygens_on_one_Si": 24, "O_O_bonds": 0}, "structure_from_the_learned_potentials": {"cell_angstrom": [10.5, 10.5, 30.0], "elements": "O O O O O O O O O Si O O Si Si O Si Si Si O O O O O O O Si O O O O O Si O O O O O O O O O O Si Si Si O Si O O O Si O O O Si Si O O Si Si Si O Si O Si Si O O Si O Si Si O Hf O O Hf Hf Hf O O Hf Hf O O O O Hf O O O O Hf Hf Hf Hf Hf O O O O Hf Hf O O O Hf O Hf O O O Hf Hf O O Hf O O Hf O Hf O O O Hf Hf O O O O O O Hf O O O O O O O O O O O O Dy O O O Po O Po O O O O O O Po Po O Po Dy O Po O", "tags": "01101110110101000101001000100111001000011100110111111101000100000100111121112212122111121122111111222112222212221121222222121221111122122212111111111111111111111111111", "positions_angstrom": [[2.528, 2.356, 8.022], [3.035, 8.125, 10.998], [1.429, 0.327, 9.415], [9.384, 2.866, 5.749], [1.313, 4.147, 12.649], [9.375, 3.692, 11.648], [0.228, 5.531, 14.913], [5.701, 1.542, 8.407], [4.444, 2.094, 10.686], [1.642, 7.642, 10.195], [9.777, 0.232, 6.019], [1.248, 6.238, 10.859], [1.121, 2.605, 8.796], [7.065, 6.165, 15.378], [4.651, 5.591, 5.479], [5.046, 5.304, 8.634], [5.757, 1.38, 6.794], [10.486, 10.126, 9.691], [10.267, 6.33, 7.835], [7.094, 9.625, 17.042], [6.161, 8.542, 8.137], [0.676, 4.146, 8.639], [5.724, 8.25, 10.872], [8.3, 8.687, 6.467], [2.06, 7.514, 8.62], [2.782, 2.344, 6.403], [0.976, 2.373, 16.681], [6.246, 7.569, 5.694], [6.214, 5.723, 7.602], [9.487, 0.596, 10.562], [0.455, 8.732, 10.462], [8.724, 5.196, 11.457], [2.756, 3.814, 5.716], [6.211, 10.37, 6.32], [7.167, 2.141, 10.468], [10.495, 1.789, 7.955], [9.468, 9.701, 8.473], [2.093, 6.323, 6.31], [4.251, 1.66, 6.181], [4.451, 10.034, 9.558], [10.482, 1.866, 12.958], [4.53, 6.35, 9.717], [6.706, 8.83, 6.64], [8.045, 3.649, 6.336], [4.453, 7.272, 11.016], [1.522, 3.65, 19.264], [3.29, 5.213, 6.298], [9.484, 6.181, 12.506], [9.405, 4.991, 19.113], [4.491, 6.427, 12.391], [2.556, 2.031, 17.016], [5.627, 4.016, 9.437], [7.16, 10.112, 9.933], [2.548, 9.492, 14.586], [1.117, 7.121, 7.349], [7.886, 0.702, 10.848], [1.428, 1.684, 5.755], [7.371, 4.934, 5.507], [9.78, 4.975, 8.601], [0.38, 3.052, 11.878], [6.162, 5.963, 5.996], [6.855, 2.518, 6.359], [9.676, 9.382, 6.903], [8.59, 4.231, 7.776], [10.389, 1.69, 6.323], [5.875, 9.242, 9.579], [3.717, 4.89, 7.828], [0.492, 8.458, 6.657], [3.654, 0.204, 14.534], [9.052, 5.523, 9.929], [5.738, 2.444, 9.732], [0.121, 4.198, 19.903], [3.673, 9.089, 24.521], [3.638, 4.201, 19.151], [0.298, 0.347, 20.747], [7.162, 7.984, 20.665], [1.924, 2.688, 24.09], [1.924, 7.937, 24.088], [1.976, 8.71, 16.296], [7.175, 6.648, 24.457], [3.616, 2.808, 20.645], [3.673, 5.273, 22.99], [5.424, 7.936, 24.089], [7.11, 5.266, 11.658], [6.994, 5.809, 16.926], [3.64, 5.542, 20.877], [5.198, 5.557, 18.812], [0.177, 0.024, 22.99], [3.26, 1.217, 15.786], [10.351, 2.848, 20.746], [0.171, 3.839, 24.514], [5.422, 9.404, 22.701], [1.88, 1.682, 20.388], [5.45, 1.734, 20.345], [5.446, 6.826, 20.414], [10.393, 8.947, 18.674], [7.012, 9.565, 15.18], [7.152, 5.466, 20.728], [0.174, 6.649, 24.457], [3.675, 1.399, 24.463], [1.924, 4.153, 22.699], [7.132, 9.376, 19.094], [3.81, 9.553, 19.131], [8.926, 9.408, 22.697], [1.926, 1.426, 22.509], [8.927, 6.678, 22.502], [8.924, 2.686, 24.083], [0.175, 9.091, 24.514], [8.866, 1.431, 20.347], [7.171, 3.837, 24.51], [5.42, 1.424, 22.503], [7.175, 1.398, 24.454], [8.835, 6.751, 20.349], [2.052, 7.06, 20.366], [5.424, 6.676, 22.505], [0.076, 7.844, 20.424], [5.422, 2.687, 24.084], [8.923, 4.156, 22.695], [8.929, 1.428, 22.501], [0.173, 5.272, 22.988], [1.926, 6.675, 22.505], [7.174, 0.021, 22.988], [8.966, 10.409, 18.926], [3.674, 3.84, 24.516], [5.412, 6.125, 14.932], [7.173, 5.273, 22.988], [3.674, 0.022, 22.994], [0.437, 5.451, 20.904], [0.62, 9.974, 17.035], [3.716, 8.889, 17.132], [3.786, 8.104, 20.634], [3.502, 0.294, 20.806], [1.927, 9.401, 22.697], [8.925, 7.939, 24.085], [7.219, 0.18, 20.845], [3.674, 6.648, 24.46], [0.174, 1.398, 24.46], [5.421, 4.154, 22.694], [1.914, 8.754, 19.069], [7.174, 9.089, 24.514], [8.51, 0.393, 14.854], [2.614, 1.143, 18.439], [0.422, 7.456, 17.123], [5.439, 8.133, 18.772], [7.256, 2.692, 20.462], [8.995, 2.896, 15.581], [4.641, 6.804, 17.09], [7.527, 7.652, 14.945], [2.557, 6.074, 18.594], [5.182, 10.146, 14.744], [0.952, 6.119, 13.018], [3.588, 0.914, 13.068], [9.652, 1.446, 16.858], [7.672, 0.488, 12.433], [8.868, 2.496, 18.445], [3.168, 3.54, 17.201], [2.615, 6.67, 15.923], [1.136, 2.576, 10.508], [5.488, 0.228, 19.002], [8.526, 2.074, 13.676], [5.716, 4.942, 13.174], [7.494, 4.987, 14.302], [3.215, 0.469, 10.949], [7.196, 4.197, 18.75], [5.325, 3.036, 18.805], [1.119, 5.539, 16.772], [8.655, 7.859, 18.673]]}, "structure_after_r2SCAN": {"cell_angstrom": [10.5, 10.5, 30.0], "elements": "O O O O O O O O O Si O O Si Si O Si Si Si O O O O O O O Si O O O O O Si O O O O O O O O O O Si Si Si O Si O O O Si O O O Si Si O O Si Si Si O Si O Si Si O O Si O Si Si O Hf O O Hf Hf Hf O O Hf Hf O O O O Hf O O O O Hf Hf Hf Hf Hf O O O O Hf Hf O O O Hf O Hf O O O Hf Hf O O Hf O O Hf O Hf O O O Hf Hf O O O O O O Hf O O O O O O O O O O O O Dy O O O Po O Po O O O O O O Po Po O Po Dy O Po O", "tags": "01101110110101000101001000100111001000011100110111111101000100000100111121112212122111121122111111222112222212221121222222121221111122122212111111111111111111111111111", "positions_angstrom": [[2.528, 2.356, 8.022], [3.059, 8.096, 11.021], [1.472, 0.114, 9.464], [9.384, 2.866, 5.749], [1.579, 3.984, 12.494], [9.514, 3.614, 11.696], [0.656, 5.074, 14.839], [5.701, 1.542, 8.407], [4.628, 2.018, 10.782], [1.672, 7.582, 10.206], [9.777, 0.232, 6.019], [1.405, 6.144, 10.857], [1.121, 2.605, 8.796], [7.652, 5.542, 15.095], [4.651, 5.591, 5.479], [5.046, 5.304, 8.634], [5.757, 1.38, 6.794], [10.503, 10.008, 9.721], [10.267, 6.33, 7.835], [7.799, 8.903, 16.825], [6.161, 8.542, 8.137], [0.676, 4.146, 8.639], [5.746, 8.226, 10.879], [8.3, 8.687, 6.467], [2.06, 7.514, 8.62], [2.782, 2.344, 6.403], [1.683, 1.625, 16.432], [6.246, 7.569, 5.694], [6.214, 5.723, 7.602], [9.522, 0.498, 10.603], [0.399, 8.576, 10.479], [8.926, 5.148, 11.526], [2.756, 3.814, 5.716], [6.211, 10.37, 6.32], [7.299, 2.184, 10.362], [10.495, 1.789, 7.955], [9.468, 9.701, 8.473], [2.093, 6.323, 6.31], [4.251, 1.66, 6.181], [4.446, 9.975, 9.535], [10.729, 1.719, 12.903], [4.542, 6.372, 9.691], [6.706, 8.83, 6.64], [8.045, 3.649, 6.336], [4.481, 7.235, 11.032], [2.321, 2.86, 19.045], [3.29, 5.213, 6.298], [9.772, 6.056, 12.574], [10.228, 4.25, 18.89], [4.594, 6.28, 12.337], [3.268, 1.312, 16.795], [5.626, 4.027, 9.471], [7.14, 10.14, 9.942], [3.096, 8.746, 14.533], [1.117, 7.121, 7.349], [7.92, 0.717, 10.838], [1.428, 1.684, 5.755], [7.371, 4.934, 5.507], [9.78, 4.975, 8.601], [0.508, 2.936, 11.848], [6.162, 5.963, 5.996], [6.855, 2.518, 6.359], [9.676, 9.382, 6.903], [8.59, 4.231, 7.776], [10.389, 1.69, 6.323], [5.894, 9.219, 9.59], [3.717, 4.89, 7.828], [0.492, 8.458, 6.657], [4.235, -0.59, 14.346], [9.166, 5.48, 9.984], [5.809, 2.443, 9.732], [0.911, 3.385, 19.682], [4.487, 8.253, 24.302], [4.448, 3.404, 18.914], [1.107, -0.532, 20.357], [7.953, 7.187, 20.472], [2.738, 1.852, 23.872], [2.739, 7.101, 23.87], [2.672, 7.986, 16.312], [7.99, 5.812, 24.239], [4.426, 2.019, 20.424], [4.487, 4.437, 22.772], [6.238, 7.1, 23.871], [7.309, 5.447, 11.665], [7.588, 5.11, 16.621], [4.439, 4.724, 20.654], [6.015, 4.747, 18.613], [0.992, -0.813, 22.771], [3.959, 0.51, 15.549], [11.197, 2.046, 20.591], [0.986, 3.002, 24.296], [6.237, 8.567, 22.483], [2.703, 0.927, 20.176], [6.243, 0.937, 20.138], [6.265, 6.014, 20.212], [11.216, 8.406, 18.767], [7.629, 8.909, 14.974], [7.984, 4.668, 20.47], [0.989, 5.813, 24.238], [4.49, 0.562, 24.245], [2.739, 3.316, 22.48], [7.92, 8.598, 18.89], [4.64, 8.739, 18.958], [9.74, 8.571, 22.479], [2.74, 0.59, 22.29], [9.742, 5.842, 22.284], [9.738, 1.85, 23.865], [0.989, 8.254, 24.296], [9.638, 0.697, 20.149], [7.985, 3.001, 24.292], [6.235, 0.588, 22.284], [7.989, 0.561, 24.236], [9.658, 5.986, 20.157], [2.873, 6.237, 20.163], [6.238, 5.839, 22.287], [0.928, 7.051, 20.319], [6.236, 1.851, 23.866], [9.738, 3.319, 22.477], [9.744, 0.591, 22.283], [0.988, 4.436, 22.77], [2.741, 5.838, 22.287], [7.988, -0.815, 22.77], [9.648, 9.779, 18.648], [4.488, 3.004, 24.298], [5.959, 5.789, 14.704], [7.987, 4.436, 22.77], [4.488, -0.814, 22.776], [1.257, 4.628, 20.684], [1.326, 9.304, 17.002], [4.507, 8.131, 16.948], [4.591, 7.29, 20.448], [4.307, -0.491, 20.581], [2.741, 8.565, 22.478], [9.74, 7.103, 23.867], [8.022, -0.605, 20.634], [4.488, 5.811, 24.242], [0.989, 0.562, 24.242], [6.236, 3.318, 22.476], [2.744, 7.968, 18.837], [7.989, 8.252, 24.296], [8.986, -0.108, 14.592], [3.365, 0.428, 18.213], [1.142, 6.736, 17.103], [6.235, 7.334, 18.577], [8.048, 1.928, 20.211], [9.474, 2.319, 15.703], [5.302, 6.022, 16.945], [8.201, 7.007, 14.695], [3.393, 5.301, 18.356], [5.77, 9.37, 14.501], [1.229, 5.908, 13.003], [4.052, 0.068, 12.858], [10.373, 0.711, 16.664], [7.643, 0.582, 12.408], [9.868, 1.79, 18.324], [3.938, 2.79, 16.967], [3.242, 5.949, 15.72], [1.182, 2.457, 10.446], [6.276, -0.55, 18.805], [8.837, 1.78, 13.782], [5.907, 4.758, 12.934], [7.782, 4.308, 14.003], [3.304, 0.397, 10.911], [7.981, 3.429, 18.504], [6.131, 2.233, 18.569], [1.739, 4.894, 16.588], [9.526, 7.23, 18.58]]}, "notes_on_the_results": {"known_limit": "Where our DFT code holds a lanthanide's 4f shell in the core, it uses pslibrary's PAW files with an added f projector. That projector was set by agreement with VASP, so a repeat in VASP isn't wholly independent. "}, "run_times": ["melt and quench of 2 cells with the learned potential PET-MAD, 64 runs (167 atoms): 2,096 to 4,806 s each on 4 vCPUs (AMD EPYC, Intel Xeon).", "r²SCAN relaxation in our DFT code, 128 runs (167 atoms): 538 to 2,374 s each on 16 vCPUs (AMD EPYC, Intel Xeon).", "HSE06 single point in our DFT code, 4 runs (167 atoms): 766 to 1,958 s each on 16 vCPUs (AMD EPYC, Intel Xeon)."]}